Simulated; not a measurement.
{"formula": "Ba2AgHfS5", "space_group": "Cmc2_1", "property": "plasma frequency and Fermi velocity", "method": {"name": "r²SCAN+rVV10", "program": "The DFT code and BoltzTraP2 26.3.1", "known_error": "In our tests on 28 metals, its plasma frequencies missed the measured ones by 13% in the median and were mostly too high, most of all in the magnets Fe and FeSn, at 1.7 and 2.6 times the measured."}, "notes": ["BoltzTraP2 interpolated the bands from 234 irreducible k-points. The sums over the Fermi surface are at 300 K, without spin–orbit coupling. The plasma frequency is Drude's, unscreened. All electrons are taken to have one mean free path λ, which isn't calculated. Correlations that make electrons heavier are left out."], "values": {"plasma_frequency_eV": 1.35, "rms_fermi_velocity_1e5_m_per_s": 2.38, "resistivity_times_mean_free_path_1e-16_ohm_m2": 69.0, "lowest_plasma_frequency_eV": 0.36, "highest_plasma_frequency_eV": 2.04, "resistivity_times_mean_free_path_along_best_axis_1e-16_ohm_m2": 32.7, "resistivity_times_mean_free_path_along_worst_axis_1e-16_ohm_m2": 697}, "structure": {"cell": {"a": 3.905, "b": 18.152, "c": 12.642}, "sites": [["Ag", "4a", 0, 0.0391, 0], ["Ba", "4a", 0, 0.3708, 0.1383], ["Ba", "4a", 0, 0.3833, 0.7548], ["Hf", "4a", 0, 0.2896, 0.438], ["S", "4a", 0, -0.0028, 0.1782], ["S", "4a", 0, 0.1539, 0.4436], ["S", "4a", 0, 0.1986, 0.0739], ["S", "4a", 0, 0.2114, 0.8035], ["S", "4a", 0, 0.4327, 0.3966]], "relaxed_in": "r²SCAN+rVV10", "starting_structure": "a calculated one from the Alexandria database"}, "ground_state": {"method": "r²SCAN+rVV10", "program": "dft", "energy_above_hull_meV_per_atom": 98, "magnetic_order": "none"}, "notes_on_the_results": {"notes": ["The plasma frequency is 2.04 eV along a, 1.11 along c and 0.36 along b, with a root mean square of 1.35. On their own k-mesh, these sums have 0.31 states per eV and atom at the Fermi level.", "The resistivity times λ is 32.7 × 10⁻¹⁶ Ω m² along a, 86.8 along c and 697 along b, with a harmonic mean of 69.0."]}, "run_times": {"this_property": ["r²SCAN+rVV10 single point with band energies, 5 runs (18 atoms, 120 k-points): from 23 s (bands at 48 k-points) to 79 s (bands at 320 k-points) on 16 vCPUs, summing to 4.3 min.", "BoltzTraP2, band interpolation and Boltzmann transport, 3 runs (18 atoms, 4 bands): from 3 s (234 irreducible k-points) to 5 s (102 irreducible k-points) on 4 vCPUs (AMD EPYC), summing to 13 s.", "Together these used 70 vCPU-minutes."]}}